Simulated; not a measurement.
{"material": "amorphous SiO₂/largely crystalline HfO₂ with an oxide layer of 50% Nb and 50% Tb", "family": "dipole layers between amorphous silica and largely crystalline hafnia", "design": {"dopant": "Nb", "codopant": "Tb", "share": 50}, "added_cations_1e14_per_cm2": {"Nb": 3.63, "Tb": 3.63}, "method": "Learned potentials made this structure. NEP89 quenched the two films, and PET-MAD relaxed them, and then, with every mass set to 25 u, melted the middle of the stack at 5000 K, held it at 3200 K for 4.5 ps, cooled it to 1400 K in 9 ps and then to 100 K, and relaxed it. r²SCAN in our DFT code at 500 eV (PAW, Γ point, dipole correction) then relaxed it for up to 12 steps, towards 0.12 eV/Å. Atoms tagged 0 stayed where the potentials put them, and those tagged 2 moved as one body. The undoped stacks' and crystalline oxides' values were calculated beforehand in our DFT code, with the same PAW files. A threshold shift is the vacuum step of a blank, which is the same stack with a layer of HfO₂, less this stack's. The learned potential is poor for open 4f shells, so it melted Y in place of Tb, and only the DFT relaxation tells the two apart. There Tb is trivalent, with its 4f electrons held in the core, so their levels are left out of the gap.", "check_against_measurements": "This method missed its check: for six elements, differences between mean shifts were 0.32 V off, where 0.25 was allowed and predicting no change gives 0.44. That supports a large change's direction, and not its size. The other quantities are unchecked. No measured shift was compared for Nb. No measured shift was compared for Tb.", "limits": "There is no silicon channel, gate metal or fixed charge, and the layer was put at the interface by hand. The potentials have no explicit long-range electrostatics. PET-MAD's energies favour large dipoles more than r²SCAN's do, so it probably exaggerates differences between layers. The slab's free faces can set its gap. The melt's height is fixed by an assumed volume for each oxide, which the added thickness mostly repeats.", "note": "This is one small glass. Its step scatters from glass to glass by 0.6 to 1.2 V, depending on the layer, so only the mean of many is a prediction. A state's shares are as our DFT code divides it among the atoms, and another division would give other shares.", "caution": "Some of these results are doubtful; see the notes after them.", "zero_of_the_shifts": "The blank only adds HfO₂ to HfO₂, which should shift nothing, yet its vacuum step lies 0.26 ± 0.05 V from that of the stack with no layer, for an unknown cause. So the zero of these shifts is unsure by about that much, and those from the blank were mostly more negative than the measured ones. This layer's mean shift is negative from the blank and positive from the stack with no layer, so the calculation doesn't show which way it moves a threshold.", "threshold_shift_of_all_cells_V": {"mean": -0.138, "standard_error": 0.072, "cells": 128, "mean_from_the_stack_with_no_layer": 0.127}, "r2SCAN": {"vacuum_step_hafnia_less_silica_eV": 0.294, "slab_gap_eV": 2.512, "highest_filled_state_shares": {"O": 0.96, "Si": 0.0, "Hf": 0.04, "Tb": 0.0, "Nb": 0.0}, "lowest_empty_state_shares": {"O": 0.32, "Si": 0.01, "Hf": 0.04, "Tb": 0.0, "Nb": 0.64}, "threshold_shift_V": -1.844, "largest_force_left_eV_per_angstrom": 0.037, "dopants": {"Nb": {"effective_coordination_number": 4.76, "oxygen_bond_angstrom": 1.929, "share_of_its_oxygens_on_Si": 0.16, "share_of_its_oxygens_on_Hf": 0.63}, "Tb": {"effective_coordination_number": 5.66, "oxygen_bond_angstrom": 2.314, "share_of_its_oxygens_on_Si": 0.33, "share_of_its_oxygens_on_Hf": 0.57}}, "Si_O_Si_bridges": 44, "oxygens_on_one_Si": 8, "O_O_bonds": 0}, "structure_from_the_learned_potentials": {"cell_angstrom": [10.5, 10.5, 30.0], "elements": "O O Si O O O O O O O Si O O O Si Si O O Si Si O O Si Si O O Si O Si Si O Si Si Si Si Si O Si Si O Si O Si O O O O O Si O O O O O O Si O O O O O O O Si O O Si O O O O O Hf O O Hf O O O O O Hf Hf Hf O Hf O O O O Hf O O O Hf O O Hf Hf O O O O O O O Hf O O O Hf Hf Hf O O O O O O O O Hf O O O Hf Hf Hf O Hf O Hf O O Hf O O O O Hf Hf Hf O O Tb O O Tb O O O O O O O Nb Nb O O Tb O O Nb O O Tb Nb O", "tags": "010111010010110100001001011111000111000000000101000011110111110111111000211212212211112222212211112211211212211121122121221121121222211211221221111111111111111111111111", "positions_angstrom": [[8.918, 8.432, 8.605], [3.226, 10.233, 12.596], [9.775, 1.052, 7.371], [7.201, 9.374, 10.204], [9.476, 8.57, 11.261], [5.191, 0.345, 11.037], [4.837, 8.443, 8.203], [0.067, 6.71, 13.0], [6.283, 1.078, 8.819], [0.777, 1.049, 6.784], [5.534, 7.683, 13.471], [5.702, 6.305, 5.774], [1.0, 0.117, 11.027], [4.474, 6.583, 10.128], [7.134, 6.383, 6.647], [2.277, 9.702, 11.35], [3.78, 4.45, 5.52], [2.109, 9.531, 5.659], [1.842, 8.138, 6.5], [5.511, 2.351, 8.173], [6.032, 1.187, 17.658], [2.535, 3.349, 7.473], [4.111, 5.93, 6.17], [8.606, 5.119, 10.458], [6.579, 3.515, 7.95], [5.037, 1.169, 13.626], [0.445, 1.373, 10.19], [4.727, 4.641, 11.735], [0.044, 8.249, 12.41], [8.388, 8.258, 10.098], [4.159, 5.885, 7.794], [8.142, 3.76, 7.672], [2.794, 3.078, 9.042], [0.14, 2.586, 12.913], [3.557, 5.4, 10.866], [0.73, 5.439, 12.183], [8.94, 2.442, 7.072], [2.239, 0.499, 6.357], [9.228, 8.556, 7.014], [8.087, 7.658, 6.245], [5.133, 6.892, 8.637], [8.111, 5.044, 6.647], [3.501, 2.99, 6.209], [4.367, 2.756, 9.242], [4.866, 2.257, 6.699], [10.383, 2.37, 11.322], [2.849, 6.98, 5.851], [7.492, 4.494, 11.532], [3.508, 9.333, 8.532], [3.264, 0.193, 7.638], [6.653, 6.576, 8.189], [2.259, 8.384, 8.069], [8.095, 6.656, 10.289], [2.28, 5.81, 11.826], [0.68, 4.107, 13.113], [4.876, 10.471, 12.552], [0.204, 7.961, 6.557], [2.698, 4.464, 9.864], [7.493, 1.33, 11.339], [6.259, 6.662, 12.46], [5.806, 9.209, 12.998], [1.096, 1.542, 13.715], [8.663, 4.085, 9.183], [6.653, 0.435, 10.31], [3.254, 9.53, 10.1], [10.157, 5.202, 10.977], [6.179, 5.043, 12.391], [1.782, 1.993, 9.565], [9.263, 2.211, 13.683], [9.102, 10.183, 6.762], [2.8, 1.732, 5.426], [9.939, 0.973, 8.991], [10.318, 8.027, 24.147], [9.829, 8.446, 19.702], [2.589, 6.053, 18.337], [6.818, 2.779, 24.149], [3.542, 9.476, 15.913], [1.571, 4.072, 24.521], [3.318, 1.304, 22.76], [1.774, 7.437, 15.395], [10.317, 9.278, 22.563], [3.318, 2.777, 24.147], [2.148, 10.196, 17.551], [0.75, 7.17, 19.172], [5.912, 2.399, 19.867], [5.951, 7.342, 18.712], [8.568, 1.633, 24.574], [3.318, 6.554, 22.762], [6.819, 6.554, 22.761], [8.567, 9.322, 24.521], [8.569, 5.441, 23.049], [10.428, 5.34, 18.696], [10.319, 6.556, 22.758], [1.567, 1.631, 24.572], [10.439, 0.486, 20.159], [4.745, 7.496, 17.223], [1.367, 4.022, 16.476], [10.086, 4.155, 20.302], [3.318, 8.028, 24.149], [5.068, 1.631, 24.573], [0.074, 7.778, 17.366], [3.549, 0.309, 18.953], [10.318, 1.305, 22.761], [9.695, 1.956, 16.463], [6.155, 5.314, 18.608], [5.069, 6.881, 24.573], [3.404, 5.51, 20.203], [6.817, 9.277, 22.565], [10.317, 4.028, 22.567], [4.287, 7.477, 20.085], [8.75, 8.867, 18.034], [9.959, 0.556, 15.02], [6.82, 8.026, 24.148], [2.19, 8.6, 18.93], [8.327, 0.457, 18.291], [5.064, 4.072, 24.522], [8.565, 4.074, 24.523], [1.463, 5.714, 20.796], [6.818, 1.304, 22.762], [3.319, 3.76, 19.06], [8.571, 6.881, 24.574], [5.068, 0.191, 23.048], [8.517, 0.475, 20.904], [1.669, 10.385, 20.95], [3.318, 4.028, 22.564], [4.361, 2.091, 18.325], [6.807, 0.475, 19.906], [1.567, 0.192, 23.046], [5.167, 5.128, 20.975], [5.068, 5.442, 23.049], [5.068, 9.322, 24.522], [8.567, 0.193, 23.048], [6.818, 4.027, 22.566], [6.875, 9.077, 19.209], [3.429, 9.379, 20.453], [1.566, 9.322, 24.52], [9.212, 9.306, 16.009], [7.66, 7.274, 17.594], [3.318, 9.276, 22.564], [10.318, 2.778, 24.149], [6.846, 4.188, 20.192], [1.567, 5.442, 23.049], [1.567, 6.881, 24.574], [8.471, 5.209, 20.952], [6.038, 5.201, 16.123], [3.755, 5.619, 15.783], [6.328, 4.29, 13.824], [2.953, 0.916, 14.772], [1.191, 10.38, 15.704], [5.867, 7.25, 14.994], [7.653, 0.922, 15.204], [8.526, 3.468, 19.091], [5.121, 10.406, 20.908], [4.618, 3.563, 16.852], [2.986, 1.522, 16.861], [3.728, 7.64, 15.549], [10.402, 7.716, 15.448], [1.556, 8.373, 11.857], [9.577, 6.108, 15.539], [9.7, 4.269, 16.939], [7.552, 3.572, 16.466], [0.406, 0.088, 18.307], [7.731, 1.706, 16.873], [3.903, 7.619, 13.622], [0.372, 2.38, 20.087], [7.104, 2.185, 13.279], [2.926, 4.581, 17.17], [10.226, 9.078, 13.767]]}, "structure_after_r2SCAN": {"cell_angstrom": [10.5, 10.5, 30.0], "elements": "O O Si O O O O O O O Si O O O Si Si O O Si Si O O Si Si O O Si O Si Si O Si Si Si Si Si O Si Si O Si O Si O O O O O Si O O O O O O Si O O O O O O O Si O O Si O O O O O Hf O O Hf O O O O O Hf Hf Hf O Hf O O O O Hf O O O Hf O O Hf Hf O O O O O O O Hf O O O Hf Hf Hf O O O O O O O O Hf O O O Hf Hf Hf O Hf O Hf O O Hf O O O O Hf Hf Hf O O Tb O O Tb O O O O O O O Nb Nb O O Tb O O Nb O O Tb Nb O", "tags": "010111010010110100001001011111000111000000000101000011110111110111111000211212212211112222212211112211211212211121122121221121121222211211221221111111111111111111111111", "positions_angstrom": [[8.918, 8.432, 8.605], [3.223, 10.258, 12.573], [9.775, 1.052, 7.371], [7.179, 9.357, 10.185], [9.469, 8.583, 11.247], [5.191, 0.372, 11.01], [4.837, 8.443, 8.203], [0.039, 6.706, 12.959], [6.283, 1.078, 8.819], [0.777, 1.049, 6.784], [5.496, 7.727, 13.426], [5.702, 6.305, 5.774], [1.0, 0.104, 10.997], [4.458, 6.594, 10.112], [7.134, 6.383, 6.647], [2.275, 9.699, 11.352], [3.78, 4.45, 5.52], [2.109, 9.531, 5.659], [1.842, 8.138, 6.5], [5.511, 2.351, 8.173], [5.699, 1.268, 16.902], [2.535, 3.349, 7.473], [4.111, 5.93, 6.17], [8.605, 5.121, 10.457], [6.579, 3.515, 7.95], [5.041, 1.217, 13.583], [0.455, 1.374, 10.187], [4.71, 4.644, 11.696], [0.03, 8.252, 12.406], [8.381, 8.258, 10.098], [4.159, 5.885, 7.794], [8.142, 3.76, 7.672], [2.794, 3.078, 9.042], [0.189, 2.603, 12.912], [3.539, 5.413, 10.848], [0.729, 5.45, 12.16], [8.94, 2.442, 7.072], [2.239, 0.499, 6.357], [9.228, 8.556, 7.014], [8.087, 7.658, 6.245], [5.133, 6.892, 8.637], [8.111, 5.044, 6.647], [3.501, 2.99, 6.209], [4.367, 2.756, 9.242], [4.866, 2.257, 6.699], [10.426, 2.382, 11.315], [2.849, 6.98, 5.851], [7.468, 4.515, 11.511], [3.508, 9.333, 8.532], [3.264, 0.193, 7.638], [6.653, 6.576, 8.189], [2.259, 8.384, 8.069], [8.099, 6.657, 10.276], [2.27, 5.842, 11.79], [0.73, 4.125, 13.087], [4.863, 10.515, 12.53], [0.204, 7.961, 6.557], [2.686, 4.466, 9.849], [7.531, 1.316, 11.298], [6.204, 6.7, 12.4], [5.791, 9.249, 12.962], [1.142, 1.554, 13.699], [8.663, 4.085, 9.183], [6.658, 0.426, 10.302], [3.254, 9.514, 10.097], [10.156, 5.186, 10.955], [6.15, 5.081, 12.359], [1.791, 1.979, 9.541], [9.296, 2.279, 13.653], [9.102, 10.183, 6.762], [2.8, 1.732, 5.426], [9.939, 0.973, 8.991], [10.401, 7.98, 24.084], [9.772, 8.304, 19.702], [2.598, 6.024, 18.307], [6.9, 2.732, 24.086], [3.517, 9.451, 15.987], [1.653, 4.026, 24.458], [3.4, 1.257, 22.696], [1.758, 7.462, 15.362], [10.399, 9.232, 22.5], [3.4, 2.731, 24.084], [2.05, 10.179, 17.555], [0.742, 7.16, 19.146], [6.079, 2.248, 19.533], [6.035, 7.287, 18.666], [8.651, 1.586, 24.51], [3.4, 6.508, 22.698], [6.902, 6.507, 22.698], [8.649, 9.275, 24.458], [8.651, 5.395, 22.985], [10.447, 5.359, 18.623], [10.401, 6.51, 22.694], [1.649, 1.584, 24.508], [10.572, 0.606, 20.218], [4.812, 7.338, 17.169], [1.291, 3.993, 16.443], [10.192, 4.207, 20.257], [3.401, 7.981, 24.085], [5.15, 1.585, 24.51], [0.121, 7.861, 17.357], [3.668, 0.195, 18.819], [10.4, 1.258, 22.698], [9.587, 1.872, 16.426], [6.328, 5.271, 18.516], [5.151, 6.835, 24.51], [3.459, 5.448, 20.139], [6.9, 9.23, 22.502], [10.4, 3.982, 22.504], [4.332, 7.433, 20.009], [8.772, 8.921, 18.053], [9.939, 0.553, 14.99], [6.902, 7.98, 24.085], [2.177, 8.593, 18.921], [7.951, 0.435, 18.162], [5.146, 4.026, 24.459], [8.647, 4.027, 24.46], [1.507, 5.634, 20.745], [6.901, 1.258, 22.698], [3.398, 3.737, 18.98], [8.653, 6.834, 24.51], [5.15, 0.145, 22.985], [8.658, 0.456, 20.851], [1.788, 10.407, 20.885], [3.4, 3.981, 22.5], [4.368, 2.03, 18.192], [6.878, 0.352, 20.041], [1.649, 0.145, 22.983], [5.258, 5.065, 20.869], [5.15, 5.395, 22.986], [5.15, 9.275, 24.458], [8.649, 0.146, 22.985], [6.9, 3.98, 22.502], [6.921, 8.991, 19.323], [3.496, 9.33, 20.379], [1.648, 9.276, 24.456], [9.205, 9.34, 16.003], [7.697, 7.373, 17.516], [3.401, 9.23, 22.501], [10.401, 2.731, 24.086], [6.943, 4.118, 20.084], [1.65, 5.396, 22.986], [1.649, 6.835, 24.51], [8.515, 5.164, 20.885], [5.971, 5.19, 16.065], [3.647, 5.628, 15.69], [6.287, 4.339, 13.786], [2.984, 0.941, 14.843], [1.178, 10.364, 15.697], [5.838, 7.281, 14.935], [7.671, 0.835, 14.971], [8.652, 3.457, 19.033], [5.12, 10.429, 20.888], [4.526, 3.589, 16.742], [2.789, 1.55, 16.93], [3.724, 7.63, 15.529], [10.388, 7.735, 15.463], [1.544, 8.377, 11.854], [9.564, 6.134, 15.566], [9.612, 4.17, 16.942], [7.461, 3.496, 16.333], [0.266, 0.041, 18.361], [7.525, 1.606, 16.66], [3.868, 7.674, 13.586], [0.541, 2.458, 20.037], [7.127, 2.236, 13.233], [2.856, 4.575, 17.104], [10.199, 9.076, 13.749]]}, "notes_on_the_results": {"known_limit": "Where our DFT code holds a lanthanide's 4f shell in the core, it uses pslibrary's PAW files with an added f projector. That projector was set by agreement with VASP, so a repeat in VASP isn't wholly independent. "}, "run_times": ["melt and quench of 2 cells with the learned potential PET-MAD, 64 runs (168 atoms): 2,110 to 5,756 s each on 4 vCPUs (AMD EPYC, Intel Xeon).", "r²SCAN relaxation in our DFT code, 128 runs (168 atoms): 141 to 1,227 s each on 16 vCPUs (AMD EPYC, Intel Xeon).", "HSE06 single point in our DFT code, 4 runs (168 atoms): 643 to 1,823 s each on 16 vCPUs (AMD EPYC, Intel Xeon)."]}